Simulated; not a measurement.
{"formula": "NiNb3Se6", "space_group": "P6_322", "property": "plasma frequency and Fermi velocity", "method": {"name": "r²SCAN", "program": "The DFT code and BoltzTraP2 26.3.1", "known_error": "In our tests on 28 metals, its plasma frequencies missed the measured ones by 13% in the median and were mostly too high, most of all in the magnets Fe and FeSn, at 1.7 and 2.6 times the measured."}, "notes": ["BoltzTraP2 interpolated the bands from 512 irreducible k-points. The sums over the Fermi surface are at 300 K, without spin–orbit coupling. The plasma frequency is Drude's, unscreened. All electrons are taken to have one mean free path λ, which isn't calculated. Correlations that make electrons heavier are left out.", "These are the figures of the magnetic order that is given, and can change much with that order.", "The remaining notes are on the crystal's structure and ground state.", "Without a U, r²SCAN can turn an insulating sulfide or selenide with moments into a metal, as r²SCAN did GaV₄S₈ in our tests, though most such metals had no gap in HSE06 either.", "r²SCAN can give a metal moments that are too large, or that the real one lacks, and can choose the wrong order."], "structure": {"cell": {"a": 6.048, "c": 12.575}, "sites": [["Ni", "2c", "1/3", "2/3", 0.25], ["Nb", "2a", 0, 0, 0], ["Nb", "4f", "1/3", "2/3", 0.5007], ["Se", "12i", 0.0023, 0.3332, 0.8682]], "relaxed_in": "r²SCAN", "starting_structure": "a calculated one from the Materials Project"}, "values": {"plasma_frequency_eV": 1.95, "rms_fermi_velocity_1e5_m_per_s": 2.97, "resistivity_times_mean_free_path_1e-16_ohm_m2": 39.1, "lowest_plasma_frequency_eV": 0.76, "highest_plasma_frequency_eV": 2.32, "resistivity_times_mean_free_path_along_best_axis_1e-16_ohm_m2": 27.4, "resistivity_times_mean_free_path_along_worst_axis_1e-16_ohm_m2": 267}, "ground_state": {"method": "r²SCAN", "program": "dft", "energy_above_hull_meV_per_atom": 6, "magnetic_order": "antiferromagnetic"}, "notes_on_the_results": {"notes": ["The plasma frequency is 2.32 eV in the ab plane and 0.76 along c, with a root mean square of 1.95.", "The resistivity times λ is 27.4 × 10⁻¹⁶ Ω m² in the ab plane and 267 along c, with a harmonic mean of 39.1."]}, "run_times": {"this_property": ["r²SCAN single point with band energies, 8 runs (20 atoms, 256 k-points, spin-polarised): from 78 s (bands at 35 k-points) to 3.8 min (bands at 320 k-points) on 16 vCPUs (AMD EPYC), summing to 20 min.", "BoltzTraP2, band interpolation and Boltzmann transport, 4 runs (20 atoms, 14 bands): from 3 s (35 irreducible k-points) to 5 s (512 irreducible k-points) on 4 vCPUs (Intel Xeon), summing to 16 s.", "Together these used 5.4 vCPU-hours."]}}